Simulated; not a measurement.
{"formula": "SrIrGa6", "space_group": "P4/mmm", "property": "phonon-limited electrical resistivity", "method": {"name": "Harmonic phonons and their coupling to the electrons by linear response in r²SCAN, without spin–orbit coupling, and then the Boltzmann equation, whose result our own script scales to the converged plasma energy", "program": "dft", "known_error": "In our tests it gave 0.35 to 1.6 times the measured resistivities of 37 compounds, and typically 0.85 times."}, "notes": ["The mesh of phonons stands for a supercell 12 Å wide. The electrons' smearing of 0.4 eV, with which the phonons were calculated, can hide a weak charge-density wave. For the sums over the Fermi surface, the phonons and their coupling were interpolated onto a much denser mesh.", "The resistivity that is given without an axis is the inverse of the conductivity's mean over directions, the mean free path is a mean too, and the plasma energy a root mean square.", "Spin–orbit coupling is left out, which may matter with Ir.", "In our tests on 20 superconductors, λ in r²SCAN was typically 1.5 times the value inferred from experiment."], "caution": "Some of these results are doubtful; see the notes after them.", "values": {"resistivity_300K_microohm_cm": 23, "resistivity_by_axis_300K_microohm_cm": {"a": 19, "c": 37}, "resistivity_rise_300K_percent_per_K": 0.35, "resistivity_77K_microohm_cm": 4.3, "resistivity_of_8nm_wire_along_best_of_three_axes_300K_microohm_cm": 31, "current_weighted_mean_free_path_300K_nm": 7.2, "drude_lifetime_300K_fs": 7.8, "electronic_thermal_conductivity_by_wiedemann_franz_300K_W_per_m_K": 32, "plasma_energy_eV": 5.2, "plasma_energy_by_axis_eV": {"a": 5.7, "c": 4.1}, "root_mean_square_fermi_speed_1e6_m_per_s": 0.8, "states_of_both_spins_at_fermi_level_per_eV_per_atom": 0.32, "electron_phonon_coupling_lambda": 0.53, "transport_electron_phonon_coupling": 0.53, "phonon_energy_below_which_half_of_the_transport_coupling_lies_meV": 13, "phonon_energy_below_which_half_of_the_resistivity_at_77K_lies_meV": 10}, "structure": {"cell": {"a": 4.311, "c": 8.286}, "sites": [["Sr", "1a", 0, 0, 0], ["Ir", "1b", 0, 0, 0.5], ["Ga", "2h", 0.5, 0.5, 0.1493], ["Ga", "4i", 0, 0.5, 0.3345]], "relaxed_in": "r²SCAN", "starting_structure": "a calculated one from the Alexandria database"}, "ground_state": {"method": "r²SCAN", "program": "dft", "energy_above_hull_meV_per_atom": 16, "magnetic_order": "none"}, "notes_on_the_results": {"notes": ["In μΩ cm, the resistivity is 1207 times the transport coupling, λ_tr, over the square of the plasma energy in eV, times 0.97 for how fully 300 K excites the phonons, and times 1.01 for the rest: the current favours the states that scatter least, and the bands change within kT of the Fermi level. The rise with temperature and the value at 77 K are by Ziman's formula, which at 77 K lay 10 to 80% above the full Boltzmann equation in our tests.", "The wire is a square one along a, the best of three directions at right angles, whose walls scatter every electron diffusely. Wires in other directions may differ: in our two tests on cubic metals, they gave up to 7% more in NiAl, and about twice as much in ReO₃.", "The mean free path isn't scaled to the converged plasma energy, and its convergence with the mesh for the Fermi surface wasn't checked. With an eighth of the points on the mesh for the Fermi surface, the resistivity comes out within 1%, and the wire's differs by 1%. The full mesh's density of states is within 3% of the converged one. The phonons' own mesh wasn't refined. At q = (0, 0, 0.5), q = (0.5, 0, 0.5) and q = (0.5, 0.5, 0.5) in the reciprocal axes of the cell that is given, where a distortion would double the primitive cell, the phonons are merely interpolated, so an instability there could be missed."]}, "run_times": {"this_property": ["r²SCAN single point, 2 runs (8 atoms): 10 s (64 k-points) and 25 s (576 k-points) on 4 vCPUs (Intel Xeon).", "r²SCAN relaxation (8 atoms, 294 k-points, 4 steps): 17 s on 4 vCPUs (Intel Xeon).", "r²SCAN DFPT electron–phonon coupling with its ground state, Boltzmann resistivity and Eliashberg equations (8 atoms, 216 k-points, 8-point q-mesh, 4,096-point fine k- and q-mesh): 47 min on 60 vCPUs (Intel Xeon).", "Together these used 47 vCPU-hours."]}}